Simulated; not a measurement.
{"formula": "TlAg2GaS4", "space_group": "I-4", "property": "orbital make-up of the electronic states", "method": {"name": "r²SCAN, with Löwdin's projections of the states", "program": "our DFT code", "known_error": "In our tests on 61 crystals, our DFT code and VASP agreed within 0.05 eV on a centre and 1 point on a share nine times in ten, but another choice of orbitals often changes a share by 10 to 60% of itself, and typically moves a centre by 0.1 eV, or by 0.3 for an early metal's d and 0.7 for a metal's p."}, "notes": ["Our DFT code projects the states on free atoms' orbitals, made orthogonal by Löwdin's method, and our own script averages over energy, so counts and shares are approximate.", "A shell's centre is the mean energy of the middle 80% of its filled states, over all its element's atoms, and its marks are the means around their 10% and 90% points. Its count includes its share of the bonds, so a formally empty shell has one too.", "Energies are from the valence-band top, and states are counted down to −12 eV, or −17 for Tl 6s, Tl 6p, Ga 4s, Ga 4p and S 3p. A shell may have gaps between its marks, so its centre is a mean and needn't be a level. Weight in a distant band can pull a mark far out, and the centre too.", "The shares of the highest filled and the lowest empty state are means over any states that are degenerate with them. Those within 0.3 eV can differ, since a flatter band nearby can outweigh that state.", "The rest of the states lies in shells that aren't named, such as most elements' outer s, or in no orbital, as between the atoms. At the lowest empty state it is so large that the named shells are a poor description. Most metals' empty p shells aren't projected on, so their neighbours' counts and shares take in part of that weight.", "These states are calculated without spin–orbit coupling, which would split Tl 6p.", "The remaining notes are on the crystal's structure and ground state.", "r²SCAN puts Cu's and Ag's filled d levels too high, so such a compound's gap is typically 0.6 to 1.1 eV too narrow, and can close."], "values": {"filled_shells": {"Tl 6s": {"electrons_per_atom": 1.2, "centre_eV": -6.81, "lower_mark_eV": -12.0, "upper_mark_eV": -3.7}, "Tl 6p": {"electrons_per_atom": 1.4, "centre_eV": null, "lower_mark_eV": null, "upper_mark_eV": -1.6}, "Ag 4d": {"electrons_per_atom": 9.8, "centre_eV": -2.96, "lower_mark_eV": -4.2, "upper_mark_eV": -1.1}, "Ga 4s": {"electrons_per_atom": 1.0, "centre_eV": -8.08, "lower_mark_eV": -13.8, "upper_mark_eV": -4.4}, "Ga 4p": {"electrons_per_atom": 1.7, "centre_eV": null, "lower_mark_eV": null, "upper_mark_eV": -1.9}, "S 3p": {"electrons_per_atom": 4.7, "centre_eV": -2.95, "lower_mark_eV": -5.7, "upper_mark_eV": -0.6}}, "shares_within_0.3_eV_of_the_valence_band_top_percent": {"S 3p": 65, "Ag 4d": 30, "Tl 6p": 1, "Ga 4p": 1, "the rest": 3}, "shares_within_0.3_eV_of_the_conduction_band_bottom_percent": {"S 3p": 32, "Tl 6s": 19, "Ga 4s": 6, "Ag 4d": 3, "the rest": 39}, "shares_of_the_highest_filled_state_percent": {"S 3p": 68, "Ag 4d": 28, "Ga 4p": 1, "the rest": 3}, "shares_of_the_lowest_empty_state_percent": {"Tl 6s": 21, "S 3p": 21, "Ga 4s": 8, "Ag 4d": 1, "the rest": 50}}, "structure": {"cell": {"a": 5.839, "c": 11.067}, "sites": [["Tl", "2a", 0, 0, 0], ["Ag", "2b", 0, 0, 0.5], ["Ag", "2c", 0, 0.5, 0.25], ["Ga", "2d", 0, 0.5, 0.75], ["S", "8g", 0.2284, 0.2683, 0.6345]], "relaxed_in": "r²SCAN", "starting_structure": "a calculated one, made by putting other elements into a structure from the Materials Project or the Crystallography Open Database and relaxing it with the learned potential PET-OMat"}, "ground_state": {"method": "r²SCAN", "program": "our DFT code", "energy_above_hull_meV_per_atom": 16, "magnetic_order": "none"}, "notes_on_the_results": {"notes": ["Part of Tl 6p lies far down, among the s bands, which pull its lower mark down to −13.4 eV, and can pull its centre too, which comes out at −5.53 eV, so neither is given as a value.", "Part of Ga 4p lies far down, among the s bands, which pull its lower mark down to −13.1 eV, and can pull its centre too, which comes out at −6.55 eV, so neither is given as a value."]}, "run_times": {"this_property": ["Our DFT code, r²SCAN single point with density of states (8 atoms, 6×6×6 k-mesh, 11×11×11 k-mesh for the density of states): 27 s on 16 vCPUs (Intel Xeon)."]}}